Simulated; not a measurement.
{"formula": "MnNi2Ir", "space_group": "I-4m2", "property": "altermagnetism and spin splitting", "method": {"name": "r²SCAN", "program": "dft", "known_error": "Its classing of a given order agreed with a second analysis for all 137 antiferromagnets in our tests, so it is as sure as the calculated order and structure."}, "notes": ["The values leave out spin–orbit coupling.", "The remaining notes are on the crystal's structure and ground state.", "r²SCAN can give a metal moments that are too large, or that the real one lacks, and can choose the wrong order."], "structure": {"cell": {"a": 3.642, "c": 7.291}, "sites": [["Mn", "2a", 0, 0, 0], ["Ni", "2b", 0, 0, 0.5], ["Ni", "2c", 0, 0.5, 0.25], ["Ir", "2d", 0, 0.5, 0.75]], "relaxed_in": "r²SCAN", "starting_structure": "a calculated one from the Alexandria database"}, "values": {"is_altermagnet": false, "largest_spin_moment_within_a_sphere_μB": 3.39}, "ground_state": {"method": "r²SCAN", "program": "dft", "energy_above_hull_meV_per_atom": 50, "magnetic_order": "antiferromagnetic"}, "notes_on_the_results": {"notes": ["In the calculated order, spins are parallel out to 2.57 Å, and opposed in all of the Mn–Ni1 pairs at 3.65 Å and in all of the Mn–Mn pairs at 4.46 Å. An element's sites are numbered as they come in the structure. The real crystal's pattern can be another.", "It isn't an altermagnet, since a translation takes one spin's atoms to the other's, which makes the two spins' bands the same at every k-point. None of the orders that were searched is one."]}}